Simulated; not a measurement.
{"material": "amorphous Al₆₈P₂₆Si₆ oxide", "family": "silicate glasses and oxynitrides", "design": {"base": "Al", "second": "Si", "second_percent": 6, "third": "P", "third_percent": 26, "fourth": null, "fourth_percent": 0, "nitrogen": 0}, "nominal_atomic_percent": {"Al": 24.37, "O": 64.16, "P": 9.32, "Si": 2.15}, "method": "One cell of this glass, which learned potentials quenched from the melt and DFT then relaxed. One cell's values scatter about the glass's. Springs kept the hot anions from pairing. So fast a quench leaves more disorder than a real glass has, and the composition may really crystallise or unmix. VASP then calculated the cells in r²SCAN+rVV10 at one k-point, without spin. A cell counts as relaxed if no force is over 0.15 eV/Å. A learned potential proposes how the ions follow a strain or a field, and directions in which it slides are pinned. That can leave one cell's modulus a fifth too high. The moduli are Voigt's averages, an upper bound. Neighbours are counted within 1.32 times the cation's usual distance to its three nearest anions, and their means are over the cations. The mean bond length averages each kind of bond's median. The formation energy is from the elements' crystals and molecules, whose runs had their own cutoff and k-meshes, with no correction. The electrons' responses are plain r²SCAN's. The spectrum is of independent electrons on a finer mesh, with the empty bands raised by HSE06's shift. Tauc's line is fitted where α is 30,000 to 200,000 per cm, and no gap is given where it ends well below the cells' lowest transitions. The index is at 633 nm, from ε∞ in a finite field, with that spectrum's dispersion.", "check_against_measurements": {"summary": "Against measurements on dense films and bulk glasses of oxides and oxynitrides, this method's mean error, and its root-mean-square error in a change, were: density 1% low and 5% (45 cases); Young's modulus 18% low and 21% (29 cases); index 1% high and 3% (34 cases); dielectric constant κ 3% low and 37% (76 cases); Tauc gap 13% low and 23% (31 cases, and 1 with no value). Over amorphous materials of all sorts, they were 1% high and 2% for 50 bond lengths, and 1% high and 13% for 53 coordination numbers. No formation energy or thermal conductivity was compared.", "properties": {"density": {"bar": "met", "least_change_taken_as_resolved": "12%"}, "Young's modulus": {"bar": "missed, with an error in a change of 21% (23% among films), against a bar of 11% and 64% for predicting no change", "least_change_taken_as_resolved": "26%"}, "refractive index": {"bar": "missed, with an error in a change of 4.1% among films, against a bar of 3.5% and 19% for predicting no change", "least_change_taken_as_resolved": "7%"}, "dielectric constant κ": {"bar": "missed, with an error in a change of 37% (45% among films), against a bar of 15% and 90% for predicting no change", "least_change_taken_as_resolved": "57%"}, "Tauc gap": {"bar": "missed, with an error in a change of 23%, against a bar of 9% and 39% for predicting no change", "least_change_taken_as_resolved": "26%"}, "mean bond length": {"bar": "missed, with an error in a change of 2.7% among films, against a bar of 2% and 22% for predicting no change", "least_change_taken_as_resolved": "4%"}, "mean coordination number": {"bar": "missed, with an error in a change of 13% (15% among films), against a bar of 10% and 69% for predicting no change", "least_change_taken_as_resolved": "17%"}}}, "atoms_in_the_cell": {"Al": 25, "O": 64, "P": 9, "Si": 2}, "density_g_per_cm3": 2.787, "youngs_modulus_gpa": 101.787, "mean_coordination": 4.306, "mean_bond_length_angstrom": 1.725, "formation_energy_ev_per_atom": -2.963, "static_dielectric_constant": 6.028, "refractive_index": 1.58, "tauc_gap_ev": 6.401, "bulk_modulus_gpa": 71.384, "shear_modulus_gpa": 40.316, "electronic_dielectric_constant": 2.465, "hse06_gap_between_levels_at_gamma_ev": 5.92, "failures": [], "structure_from_the_learned_potential": {"cubic_cell_side_angstrom": 10.64, "positions_angstrom": {"Al": [[3.502, 6.594, 8.292], [4.328, 9.468, 7.097], [3.449, 3.136, 6.103], [5.941, 6.043, 10.244], [3.435, 8.805, 4.222], [2.048, 5.478, 3.262], [6.639, 3.025, 0.191], [4.419, 1.816, 8.569], [1.883, 8.32, 10.134], [8.186, 5.802, 8.823], [6.782, 7.848, 2.001], [0.52, 5.985, 9.349], [9.124, 2.372, 2.145], [10.601, 7.501, 1.621], [7.792, 8.61, 8.017], [6.631, 5.882, 4.426], [8.501, 5.26, 0.909], [10.23, 6.231, 3.863], [6.422, 8.741, 5.124], [6.617, 3.401, 7.199], [10.046, 7.556, 6.844], [5.947, 6.614, 7.553], [10.116, 1.262, 7.549], [4.182, 1.783, 1.097], [0.552, 4.773, 6.283]], "O": [[9.224, 1.153, 6.077], [1.887, 3.666, 6.954], [4.869, 5.64, 8.771], [4.385, 9.082, 2.778], [8.103, 3.544, 1.357], [7.415, 1.409, 10.526], [0.364, 7.511, 10.591], [7.211, 5.072, 7.477], [2.091, 9.729, 9.103], [9.023, 9.304, 6.759], [3.074, 1.663, 5.253], [1.51, 4.396, 9.42], [0.909, 0.34, 7.276], [5.826, 5.067, 3.14], [4.364, 0.021, 0.764], [3.01, 8.559, 0.795], [0.15, 2.684, 8.328], [0.045, 2.247, 1.33], [7.024, 4.584, 10.03], [5.551, 8.425, 0.814], [7.206, 6.485, 1.007], [3.437, 4.635, 2.554], [4.633, 0.298, 7.862], [2.517, 2.434, 0.985], [2.415, 10.284, 3.973], [2.896, 6.169, 6.735], [6.853, 7.107, 9.105], [7.928, 9.099, 2.314], [4.834, 3.03, 7.213], [8.834, 0.676, 2.227], [9.494, 5.403, 10.016], [2.631, 9.392, 6.618], [4.731, 9.109, 5.375], [0.648, 8.468, 7.652], [7.134, 1.975, 8.158], [3.977, 1.396, 2.924], [0.197, 5.9, 7.543], [1.069, 6.91, 2.834], [9.135, 2.912, 3.822], [5.017, 2.287, 10.152], [1.57, 1.931, 3.276], [7.217, 10.259, 5.074], [1.111, 4.218, 2.236], [8.976, 7.303, 8.205], [2.197, 6.82, 9.33], [7.173, 10.096, 8.84], [5.41, 6.02, 5.766], [8.261, 5.153, 4.476], [9.665, 3.847, 6.078], [7.27, 3.163, 5.554], [4.575, 7.934, 7.898], [2.659, 2.214, 8.745], [10.332, 9.23, 1.941], [3.262, 6.946, 4.253], [4.792, 5.595, 0.862], [9.214, 0.768, 8.945], [9.855, 7.217, 5.182], [5.34, 3.239, 1.626], [9.573, 9.931, 4.159], [3.543, 4.427, 4.978], [6.828, 7.945, 6.653], [0.859, 5.142, 4.606], [6.611, 7.527, 3.798], [9.454, 6.212, 2.19]], "P": [[4.844, 4.669, 2.056], [4.31, 9.226, 1.259], [1.559, 3.213, 8.489], [7.705, 0.876, 9.12], [1.35, 2.767, 1.892], [2.824, 1.111, 3.852], [9.164, 9.91, 2.658], [1.549, 9.669, 7.653], [8.595, 3.695, 5.001]], "Si": [[8.741, 10.362, 5.548], [3.782, 5.943, 5.446]]}}, "structure_relaxed_by_dft": {"cubic_cell_side_angstrom": 10.66, "positions_angstrom": {"Al": [[3.548, 6.635, 8.352], [4.446, 9.588, 7.187], [3.372, 3.432, 6.042], [5.998, 6.073, 10.291], [3.546, 9.109, 4.39], [1.962, 5.1, 3.335], [6.636, 3.05, 0.164], [4.388, 1.944, 8.532], [1.936, 8.297, 10.234], [8.242, 5.819, 8.842], [6.886, 7.853, 2.053], [0.538, 5.975, 9.392], [9.092, 2.262, 2.127], [0.104, 7.386, 1.731], [7.844, 8.613, 8.039], [6.562, 5.879, 4.427], [8.53, 5.226, 0.91], [10.203, 6.077, 3.881], [6.503, 8.776, 5.144], [6.574, 3.447, 7.181], [10.082, 7.519, 6.857], [5.979, 6.63, 7.566], [10.127, 1.246, 7.592], [4.166, 1.829, 1.033], [0.34, 4.695, 6.302]], "O": [[9.277, 1.123, 6.099], [1.799, 3.719, 6.934], [4.92, 5.701, 8.834], [4.368, 9.302, 2.843], [8.123, 3.492, 1.335], [7.324, 1.392, 10.511], [0.438, 7.448, 0.046], [7.226, 5.098, 7.49], [2.019, 9.637, 9.108], [9.106, 9.263, 6.769], [3.043, 1.99, 5.141], [1.509, 4.387, 9.434], [0.846, 0.257, 7.347], [5.673, 5.074, 3.198], [4.441, 0.081, 0.749], [3.13, 8.619, 0.793], [0.131, 2.697, 8.313], [10.622, 2.131, 1.222], [7.078, 4.619, 10.063], [5.649, 8.537, 0.962], [7.243, 6.48, 1.043], [3.371, 4.514, 2.412], [4.701, 0.391, 7.974], [2.44, 2.321, 0.865], [2.454, 10.486, 4.111], [2.944, 6.083, 6.85], [6.904, 7.143, 9.122], [8.185, 8.923, 2.422], [4.762, 3.179, 7.155], [8.961, 0.533, 2.263], [9.53, 5.406, 10.047], [2.763, 9.594, 6.661], [4.909, 9.395, 5.468], [0.835, 8.368, 7.377], [7.079, 2.023, 8.154], [3.937, 1.51, 2.861], [0.141, 5.837, 7.585], [1.137, 6.665, 2.957], [9.02, 2.817, 3.815], [4.975, 2.415, 10.117], [1.497, 1.9, 3.173], [7.4, 10.218, 4.973], [1.026, 4.1, 2.119], [9.064, 7.348, 8.284], [2.214, 6.828, 9.357], [7.188, 10.128, 8.774], [5.368, 6.005, 5.79], [8.169, 5.084, 4.408], [9.476, 3.795, 6.106], [7.132, 3.141, 5.518], [4.598, 7.976, 7.875], [2.629, 2.238, 8.687], [10.563, 9.145, 2.039], [3.332, 7.374, 4.511], [4.822, 5.638, 0.877], [9.162, 0.84, 8.966], [9.834, 7.026, 5.237], [5.372, 3.264, 1.594], [9.8, 9.9, 4.218], [3.271, 4.734, 4.818], [6.886, 7.942, 6.661], [0.655, 4.843, 4.589], [6.583, 7.537, 3.828], [9.51, 6.148, 2.199]], "P": [[4.805, 4.664, 2.029], [4.38, 9.336, 1.328], [1.534, 3.24, 8.464], [7.65, 0.903, 9.096], [1.269, 2.656, 1.757], [2.809, 1.269, 3.824], [9.371, 9.816, 2.724], [1.587, 9.64, 7.625], [8.472, 3.634, 4.967]], "Si": [[8.881, 10.333, 5.55], [3.723, 6.179, 5.478]]}}, "run_times": ["melt and quench on the learned potential PET-MAD-S 1.6 (with VASP's single points, to correct its pressure), 6 runs (100 to 103 atoms): 4,596 to 6,628 s each on 4 vCPUs (AMD EPYC).", "r²SCAN+rVV10 relaxation in VASP, 6 runs (100 to 103 atoms): 215 to 692 s each on 16 vCPUs (AMD EPYC).", "r²SCAN response to a field in VASP, 4 runs (100 to 101 atoms): 647 to 1,241 s each on 16 vCPUs (AMD EPYC).", "r²SCAN response to a field in VASP (again, by damped steps, as the Born charges had missed their sum rule) (100 atoms): 1,807 s on 16 vCPUs (AMD EPYC).", "r²SCAN+rVV10 force constants in VASP, 4 runs (100 to 101 atoms): 383 to 622 s each on 16 vCPUs (AMD EPYC).", "r²SCAN+rVV10 elastic constants in VASP, 6 runs (100 to 103 atoms): 695 to 1,130 s each on 16 vCPUs (AMD EPYC).", "HSE06 levels in VASP, 4 runs (100 to 101 atoms): 101 to 162 s each on 16 vCPUs (AMD EPYC, Intel Xeon).", "r²SCAN optical spectrum in VASP, 4 runs (100 to 101 atoms): 386 to 721 s each on 16 vCPUs (AMD EPYC)."]}